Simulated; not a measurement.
{"formula": "ZnTe", "space_group": "F-43m", "property": "point defect", "of": {"defect": "Tb on Zn's site"}, "method": {"name": "HSE06 supercell at one k-point, with the atoms relaxed from where r²SCAN+rVV10 left them after a search in PBEsol, and corrected for its size, with r²SCAN+rVV10's changes of energy in a larger supercell of 128 atoms, with the 4f electrons of Tb held in the core, as many as Tb³⁺ has", "program": "VASP 6.6.1, with our DFT code for the band gap and the permittivities, and pydefect 0.10.1 for the correction", "known_error": "This sort of defect wasn't checked systematically, but donors' levels deeper than 0.1 eV were 0.3 eV from measured ones on average, and anion vacancies' 0.5 eV; any level at which the 4f shell of Tb gains or loses an electron is missing, and so is any charge that needs one; those tests had no larger supercell and no relaxation in the hybrid."}, "notes": ["Charges from +1 to −3 were calculated, in a supercell of 54 atoms whose images lie 12.9 Å apart. There, at one mean-value k-point, away from Γ, VASP relaxed 20 defect structures with PBEsol, and then, with r²SCAN+rVV10, the best at each charge that the defect held. A relaxation stops, often at its first step in the second functional, once it is predicted to gain under 4 meV more in the first or 8 meV in the second, and that gain is counted. One that runs out of steps may have up to 50 meV left. The size correction (after Kumagai and Oba) uses a static permittivity of 10.3.", "This Tb has its usual valence at a charge of +1, so at −1 the last electrons may be trapped on the host's atoms beside it. Only the nearest neighbours are listed, so longer bonds may be left out.", "The remaining notes are on the crystal's structure and ground state.", "The gap in r²SCAN+rVV10 is typically 20 to 30% too narrow, by our tests.", "With spin–orbit coupling a gap in r²SCAN+rVV10 is usually too narrow, so it needn't be nearer the real one than the gap without."], "caution": "Some of these results are doubtful; see the notes after them.", "structure": {"cell": {"a": 6.082}, "sites": [["Zn", "4a", 0, 0, 0], ["Te", "4c", 0.25, 0.25, 0.25]], "relaxed_in": "r²SCAN+rVV10", "starting_structure": "a measured one from the Crystallography Open Database"}, "values": {"host_band_gap_eV": 2.32, "stable_charges": [1, -1], "transition_levels": [{"charges": "+1/-1", "above_valence_band_eV": 2.17, "below_conduction_band_eV": 0.15}]}, "ground_state": {"method": "r²SCAN+rVV10", "program": "our DFT code", "energy_above_hull_meV_per_atom": 0, "magnetic_order": "none"}, "notes_on_the_results": {"notes": ["VASP then relaxed the perfect cell and six of the defect's structures in HSE06, on the same lattice but without dispersion forces. The perfect cell's atoms hardly moved. The valence-band top is the perfect cell's highest level, moved by r²SCAN's step from its k-point to the true top, and the gap of 2.3 eV is HSE06's by our DFT code. These values leave out spin–orbit coupling, which narrows the ground state's gap by 0.28 eV.", "With r²SCAN+rVV10, VASP also relaxed the states that are stable or nearly so in a larger supercell, of 128 atoms whose images lie 17.2 Å apart, and corrected them likewise. That changed their energies by −0.03 eV at +1, −0.06 eV at 0 and +0.01 eV at −1. HSE06 wasn't run in that cell, and its energies at those charges are given the same changes.", "As the Fermi level rises through the gap, the defect's charge goes from +1 to −1. (+1/−1) lies 2.17 eV above the valence-band top and 0.15 eV below the conduction-band bottom. It takes more than one electron at once (negative U), and there the charge 0 lies 0.13 eV higher by a hydrogen-like estimate.", "Counting from the valence-band top, the study from r²SCAN+rVV10's energies, in the same gap, has (+1/−1) at 2.03 eV.", "At a charge of +1, it has 4 Te at 2.88 to 2.90 Å, where Zn had 4 Te at 2.63 Å. At a charge of −1, it has 1 Zn at 2.80 Å and 4 Te at 2.88 to 2.98 Å, where Zn had 4 Te at 2.63 Å, and lies 0.3 Å off the site, and one Zn atom has moved 1.9 Å towards the defect's site.", "The defect's own relaxation in HSE06 gained 0.01 eV at +1, 0.01 eV at 0, 0.01 eV at −1, 0.02 eV at −2 and 0.03 eV at −3.", "At a charge of −3 at least one starting structure didn't settle, or rearranged the whole cell, and is left out. The 4f electrons of Tb are held in the core, so any band edge, level or trapping that they would bring is left out."]}, "run_times": {"this_property": ["Our DFT code, r²SCAN single point, 2 runs (2 atoms): 4 s (6×6×6 k-mesh) and 5 s (9×9×9 k-mesh) on 4 vCPUs (AMD EPYC).", "Our DFT code, r²SCAN single point with band energies, 3 runs (2 atoms): from 3 s (6×6×6 k-mesh, bands at 9 k-points) to 4 s (6×6×6 k-mesh, bands at 45 k-points) on 4 vCPUs (AMD EPYC), summing to 10 s.", "Our DFT code, HSE06 single point with band energies (2 atoms, 6×6×6 k-mesh, bands at 3 k-points): 14 s on 16 vCPUs (AMD EPYC).", "Our DFT code, r²SCAN DFPT Γ-point phonons, permittivity and Born charges with their ground state (2 atoms, 7×7×7 k-mesh, 7×7×7 k-mesh for the density and further k-points of its own for the field's response): 13 s on 4 vCPUs (AMD EPYC).", "pydefect, finite-size charge corrections, 34 runs: 1 to 3 s each on 4 vCPUs, summing to 77 s.", "Its runs, timed or not, include those on the perfect crystal, and the semilocal search for the defect's structures."]}}